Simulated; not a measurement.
{"property": "core-level binding energies and their shifts (XPS)", "surface": "bare Mo(110)", "species": "WCl5 (tungsten pentachloride), adsorbed whole. Its W is bonded to 2 Mo of the surface; 2 of its Cl are each bonded to 1 Mo of the surface; 2 of its Cl are each bonded to 3 Mo of the surface.", "structure_from": "r²SCAN+rVV10 in our DFT code relaxed it, after a search with a learned potential. It's the lowest structure found in which the adsorbate stays whole, but the search also met a lower product of a reaction. In that functional it lies at -6.05 eV from the clean slab and the free adsorbate.", "series": ["Core levels after adsorption of compounds of W on bare Mo(110), changing the ligands", "Core levels after adsorption of the compounds MCl5 on bare Mo(110), changing the central atom M", "Core levels after adsorption of WCl5 on the close-packed faces of bare metals, changing the metal", "Core levels after adsorption of WCl5 on the metals, nitrides and oxides that meet in selective deposition, changing the surface"], "slab": "The slab was cut from the bulk crystal, with 4 atomic layers. The lowest 2 are held at the bulk's places. Here its cell has 64 Mo, W and 5 Cl in all, on 1.12 nm², which makes 0.89 of the added species per nm².", "definition": "A binding energy is the energy that takes one electron out of that atom's core shell, with the other electrons relaxed and the nuclei held, as in the main line of an X-ray photoelectron spectrum (XPS). It counts from the Fermi level. For a shift from a gas, the clean face's work function is added. A shift is this line less the other, so that a positive one is a higher binding energy. Its initial-state part is the change in the depth of the shell's Kohn–Sham level without a hole, and its final-state part is the rest, which is negative where the hole is better screened. Satellites, multiplets and vibrations are left out.", "method": "Plane-wave PAW DFT in VASP 6.6.1, in r²SCAN, RPBE and PBEsol, all on that one structure, with a cutoff of 450 eV, real-space projectors, Gaussian smearing of 0.15 eV, a Γ-centred 3×3 mesh, and the Coulomb kernel cut off across the vacuum. The PAW files are Mo_sv, W_sv_GW and Cl_GW. Each energy is the difference of two self-consistent total energies, with and without the hole (ΔSCF). The hole is spherical and has no spin, and the rest of the core is frozen. The runs are spin-polarised, with a free moment. The electron goes to the Fermi level. Our own classical correction, for a charge and its mirror image with the calculated dipole, takes out the repulsion of the hole's periodic images. Charges are Bader's, from critic2, and count the hole's own. They're only a rough guide to a shift, since a hole makes its atom's basin swell, and the border between two atoms of one element moves easily. So a species' gain of Bader electrons overstates what the hole draws from the slab, most of all where its atom is bonded to the surface. A bond here is a distance within about 0.4 Å of the sum of two covalent radii.", "scale": "The calculation gives only differences, so each functional is made to match one measured line of each element, which no shift depends on: W 4f7/2 at 31.4 eV from the Fermi level in tungsten (as given by the X-Ray Data Booklet); Cl 2p3/2 at 207.39 eV in HCl gas (as given by Beach, 1985); Mo 3d5/2 at 227.9 eV from the Fermi level in molybdenum (as given by the X-Ray Data Booklet).", "known_errors": "Our lab check was on faces of metals, clean and with atoms or small molecules. r²SCAN missed 19 measured shifts of the substrate's own top atoms by 0.07 eV on average, or 20% of their mean size (RPBE by 0.06 eV and PBEsol by 0.06 eV), and by 0.1 at most, and had the right sign in 15 of the 15 of 0.2 eV or more. It missed 34 binding energies by 0.20 eV on average, or 0.05% (RPBE by 0.26 eV and PBEsol by 0.27 eV), and by 0.7 at most. In a change of those from one species or surface to another it missed by 0.29 eV, or 23% of the changes' mean size. That met our own marks. It had no case like this one, with such a species on this sort of substrate, so these values' errors may be larger. A transition metal's own line in a compound is less sure: r²SCAN missed 6 measured shifts of Ti, Cr, Fe and Co between gases by 0.45 eV on average, or 18% (HSE06 by 0.30 eV). The scale of W is set in a metallic crystal, and carries over to other materials less well. On such scales r²SCAN's binding energies of gases were off from measurements by -0.1 to +0.1 eV for Sn, -1.2 to -0.3 eV for Ti, -1.1 to -0.3 eV for Cr, +0.3 to +0.4 eV for Fe and +0.2 to +0.9 eV for Co (at most 0.3%), and no other element was tested. A distance between such a line and another element's has that error too, and shifts between like compounds should be surer. On the molecules by which we chose the PAW files, r²SCAN's shifts differed on average from those of all-electron PySCF, whose whole core relaxes, by 0.07 eV for W (1%; 4 molecules; 0.03 eV in the final-state part alone), 0.09 eV for Cl (3%; 7 molecules; 0.03 eV in the final-state part alone) and 0.17 eV for Mo (3%; 4 molecules; 0.04 eV in the final-state part alone). In tests on Al, Cu or Ru, a line moved by 0.02 eV on average and 0.07 at most with the holes twice as far apart, at the same coverage (6 holes, in PBEsol); by 0.01 eV on average and 0.02 at most with a finer k-mesh (6 holes, in PBEsol); by 0.04 eV on average and 0.14 at most with a cutoff of 600 eV and exact projectors (6 holes, in r²SCAN). At the top of a tall species the holes' distance moved one by 0.11 eV. No thicker slab of a metal was tested. No shift of a surface species from a free molecule was checked against measurements, and such a one also has the error of the face's vacuum level. The lines are for this coverage, and include the field of the species in the other cells. In three PBEsol tests outside metals, a quarter of the coverage moved a line by 0.14 to 0.37 eV, or 14 to 27% of the species' change to the vacuum level. A line also depends on its structure: bonds 0.02 Å shorter moved one molecule's Hf 4f by 0.22 eV.", "substrate": {"about": "Its own lines are of a hole in a supercell of 64 atoms of the bulk crystal, at the slab's calculated lattice. The scales' crystals have lattices of their own, so even a pure metal's line can differ a little from the one that sets its scale.", "binding_energy_eV": {"Mo 3d5/2": {"r²SCAN": 227.9, "RPBE": 227.9, "PBEsol": 227.9}}, "clean_face's_work_function_eV": {"r²SCAN": 4.63, "RPBE": 4.45, "PBEsol": 4.74}, "work_function_with_the_species_in_r²SCAN_eV": 5.4}, "lines": [{"line": "W 4f7/2", "atom": "W1", "which_is": "W in WCl5, bonded to 5 Cl, and to 2 Mo of the surface", "atoms_like_it_with_itself": 1, "bond_lengths_ang": {"Cl": [2.39, 2.46, 2.46, 2.54, 2.55], "surface Mo": [2.59, 2.59]}, "height_over_the_clean_face's_outermost_heavy_atom_ang": 2.2, "binding_energy_eV": {"r²SCAN": 31.6, "RPBE": 31.65, "PBEsol": 31.66}, "shifts": [{"from": "free WF6's W bonded to 6 F", "eV": {"r²SCAN": -9.63, "RPBE": -9.08, "PBEsol": -8.78}, "initial-state_part_in_r²SCAN_eV": -5.15, "final-state_part_in_r²SCAN_eV": -4.48}], "in_r²SCAN": {"bader_charge_without_and_with_the_hole_e": [1.26, 0.84], "species'_gain_of_bader_electrons_with_the_hole": 1.23, "correction_for_the_hole's_images_already_included_eV": 0.0}}, {"line": "Cl 2p3/2", "atom": "Cl2", "which_is": "Cl in WCl5, bonded to W, and to 3 Mo of the surface", "atoms_like_it_with_itself": 2, "bond_lengths_ang": {"W": [2.54], "surface Mo": [2.52, 2.73, 2.86]}, "height_over_the_clean_face's_outermost_heavy_atom_ang": 2.1, "binding_energy_eV": {"r²SCAN": 199.48, "RPBE": 199.53, "PBEsol": 199.58}, "shifts": [{"from": "free HCl's Cl bonded to H", "eV": {"r²SCAN": -3.27, "RPBE": -3.41, "PBEsol": -3.07}, "initial-state_part_in_r²SCAN_eV": 1.12, "final-state_part_in_r²SCAN_eV": -4.39}], "in_r²SCAN": {"bader_charge_without_and_with_the_hole_e": [-0.62, -0.1], "species'_gain_of_bader_electrons_with_the_hole": 0.64, "correction_for_the_hole's_images_already_included_eV": 0.0}}, {"line": "Cl 2p3/2", "atom": "Cl3", "which_is": "Cl in WCl5, bonded to W, and to Mo of the surface", "atoms_like_it_with_itself": 2, "bond_lengths_ang": {"W": [2.46], "surface Mo": [2.43]}, "height_over_the_clean_face's_outermost_heavy_atom_ang": 2.5, "binding_energy_eV": {"r²SCAN": 198.74, "RPBE": 198.83, "PBEsol": 198.86}, "shifts": [{"from": "free HCl's Cl bonded to H", "eV": {"r²SCAN": -4.01, "RPBE": -4.12, "PBEsol": -3.79}, "initial-state_part_in_r²SCAN_eV": 0.28, "final-state_part_in_r²SCAN_eV": -4.29}], "in_r²SCAN": {"bader_charge_without_and_with_the_hole_e": [-0.58, -0.06], "species'_gain_of_bader_electrons_with_the_hole": 0.69, "correction_for_the_hole's_images_already_included_eV": -0.01}}, {"line": "Cl 2p3/2", "atom": "Cl4", "which_is": "Cl in WCl5, bonded to W", "atoms_like_it_with_itself": 1, "bond_lengths_ang": {"W": [2.39]}, "height_over_the_clean_face's_outermost_heavy_atom_ang": 4.6, "doubt": "The hole draws much of an electron from the slab, although it lies over 4 Å above the surface. That state may be weak in a spectrum, whose main line would then lie higher.", "binding_energy_eV": {"r²SCAN": 197.25, "RPBE": 197.4, "PBEsol": 197.41}, "shifts": [{"from": "free HCl's Cl bonded to H", "eV": {"r²SCAN": -5.5, "RPBE": -5.55, "PBEsol": -5.24}, "initial-state_part_in_r²SCAN_eV": -1.72, "final-state_part_in_r²SCAN_eV": -3.78}], "in_r²SCAN": {"bader_charge_without_and_with_the_hole_e": [-0.58, 0.01], "species'_gain_of_bader_electrons_with_the_hole": 0.86, "correction_for_the_hole's_images_already_included_eV": -0.11}}, {"line": "Mo 3d5/2", "atom": "Mo5", "which_is": "surface Mo bonded to 10 Mo, and to Cl and W of the species", "atoms_like_it_with_itself": 2, "bond_lengths_ang": {"Mo": "2.65 to 3.19", "species Cl": [2.52], "species W": [2.59]}, "height_over_the_clean_face's_outermost_heavy_atom_ang": 0.0, "binding_energy_eV": {"r²SCAN": 227.6, "RPBE": 227.6, "PBEsol": 227.6}, "shifts": [{"from": "the substrate's own line", "eV": {"r²SCAN": -0.3, "RPBE": -0.29, "PBEsol": -0.3}, "initial-state_part_in_r²SCAN_eV": -0.28, "final-state_part_in_r²SCAN_eV": -0.02}], "in_r²SCAN": {"bader_charge_without_and_with_the_hole_e": [0.14, -0.32], "correction_for_the_hole's_images_already_included_eV": 0.0}}, {"line": "Mo 3d5/2", "atom": "Mo6", "which_is": "surface Mo bonded to 10 Mo, and to Cl of the species", "atoms_like_it_with_itself": 6, "bond_lengths_ang": {"Mo": "2.66 to 3.17", "species Cl": [2.73]}, "height_over_the_clean_face's_outermost_heavy_atom_ang": 0.0, "binding_energy_eV": {"r²SCAN": 227.71, "RPBE": 227.7, "PBEsol": 227.71}, "shifts": [{"from": "the substrate's own line", "eV": {"r²SCAN": -0.18, "RPBE": -0.2, "PBEsol": -0.19}, "initial-state_part_in_r²SCAN_eV": -0.02, "final-state_part_in_r²SCAN_eV": -0.16}], "in_r²SCAN": {"bader_charge_without_and_with_the_hole_e": [0.1, -0.33], "range_of_the_like_atoms'_initial-state_shifts_from_this_one_eV": [-0.03, 0.19], "correction_for_the_hole's_images_already_included_eV": 0.0}}], "agreement_of_the_functionals": {"shifts_whose_sign_they_agree_on": 6, "shifts_whose_sign_they_disagree_on": 0, "their_mean_span": "0.31 eV, or 8% of the shifts' mean size"}, "clean_face's_top_atoms'_binding_energies_in_r²SCAN_eV": ["Mo bonded to 10 Mo, 0.0 Å deep: 227.71", "Mo bonded to 14 Mo, 2.1 Å deep: 228.03"], "structure": {"about": "In Å, with z along the outward normal. The atoms with lines are numbered, and the rest of the species and the slab's nearest atoms follow.", "cell_ang": [[10.891, 0.0, 0.0], [-3.63, 10.268, 0.0], [0.0, 0.0, 22.0]], "atoms": ["W1 0.00 0.00 0.00", "Cl2 2.40 -0.85 -0.04", "Cl3 0.63 2.35 0.36", "Cl4 0.01 -0.01 2.39", "Mo5 1.40 0.02 -2.18", "Mo6 2.34 -2.58 -2.14", "Cl -2.40 0.83 -0.04", "Cl -0.64 -2.34 0.36", "Mo -0.47 -2.57 -2.05", "Mo 0.48 2.57 -2.05", "Mo -1.39 -0.02 -2.18", "Mo 2.28 1.30 -4.32", "Mo 3.19 -1.29 -4.30", "Mo 0.45 -1.29 -4.30", "Mo 1.35 -3.85 -4.29", "Mo 3.19 -5.14 -2.17", "Mo 5.03 -2.59 -2.17", "Mo -2.33 2.58 -2.14", "Mo 4.15 -0.02 -2.14", "Mo -4.14 0.02 -2.14", "Mo 4.08 -3.85 -4.30", "Mo -0.44 1.29 -4.30", "Mo 3.19 2.58 -2.21", "Mo 0.45 -5.13 -2.17"]}, "run_times": ["the ground state of a slab in VASP, in PBEsol and then RPBE and then r²SCAN (70 atoms): 6,174 s on 16 vCPUs (Intel Xeon).", "a core hole of a slab in VASP, in PBEsol and then RPBE and then r²SCAN, 6 runs (70 atoms): 6,480 to 24,469 s each on 16 vCPUs (AMD EPYC, Intel Xeon)."]}